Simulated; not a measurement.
{"formula": "C11H8Cl2N2OZn", "space_group": "C2/c", "property": "band gap", "method": {"name": "HSE06, without phonons or spin–orbit coupling, but for the values that name the coupling", "program": "dft"}, "structure": {"cell": {"a": 9.552, "b": 15.36, "c": 7.836, "beta": 92.56}, "sites": [["N", "8f", 0.1002, 0.2081, 0.1022], ["H", "8f", 0.067, 0.2016, 0.5738], ["H", "8f", 0.1172, 0.4222, 0.8694], ["H", "8f", 0.2288, 0.2955, 0.7283], ["H", "8f", 0.2524, 0.0069, 0.884], ["Zn", "4e", 0, 0.296, 0.25], ["C", "4e", 0, 0.9473, 0.25], ["C", "8f", 0.0332, 0.1729, 0.965], ["C", "8f", 0.0849, 0.1002, 0.8836], ["C", "8f", 0.212, 0.0645, 0.9442], ["C", "8f", 0.2227, 0.1741, 0.159], ["C", "8f", 0.2169, 0.3969, 0.9182], ["O", "4e", 0, 0.0266, 0.25], ["Cl", "8f", 0.1498, 0.3658, 0.4244]], "relaxed_in": "r²SCAN+rVV10", "starting_structure": "a measured one from the Crystallography Open Database"}, "values": {"band_gap_eV": 4.15, "gap_type": "direct", "valence_top_at": "Γ", "conduction_bottom_at": "Γ", "least_direct_gap_eV": 4.15, "band_gap_with_spin_orbit_eV": 4.15}, "ground_state": {"method": "r²SCAN+rVV10", "program": "dft", "energy_above_hull_meV_per_atom": 247, "band_gap_eV": 3.0, "magnetic_order": "none"}, "notes_on_the_results": {"notes": ["Spin–orbit coupling doesn't change the gap in r²SCAN on this structure, and so is taken not to change HSE06's.", "The remaining notes are on the crystal's structure and ground state.", "Its volume ends 6% smaller than in the measured structure from which it began. The calculation leaves out thermal and zero-point expansion."], "on_the_method": {"known_error": "In our tests on crystals other than halides to which it gave 4 to 6 eV, HSE06 missed 14 measured band gaps by 0.4 eV on average, nearly always too narrow, and 28 edges of absorption by as much, either way."}}, "run_times": {"this_property": ["HSE06 single point with band energies (50 atoms, 3×3×3 k-mesh, bands at 5 k-points): 34 s on 32 vCPUs (AMD EPYC).", "r²SCAN single point, 2 runs (50 atoms): 9 s (3×3×3 k-mesh) and 14 s (72 k-points) on 16 vCPUs (AMD EPYC).", "r²SCAN single point with band energies, 2 runs (50 atoms, 3×3×3 k-mesh): 10 s (bands at 5 k-points) and 26 s (bands at 60 k-points) on 16 vCPUs (AMD EPYC).", "r²SCAN+SOC single point with band energies (50 atoms, 3×3×3 k-mesh, with a search for the band edges over many further k-points): 28 s on 16 vCPUs (AMD EPYC).", "Together these used 41 vCPU-minutes.", "Of these, the runs added for a study of the band edges with spin–orbit coupling (methods run: r²SCAN, r²SCAN+SOC) used 23 vCPU-minutes.", "A calculation may also rest on runs that weren't added for it."]}}